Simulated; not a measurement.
{"formula": "PdAsSe", "space_group": "P2_13", "property": "band gap", "method": {"name": "HSE06, without phonons or spin–orbit coupling", "program": "dft", "known_error": "In our tests HSE06 closed several narrow gaps, of up to 0.3 eV, and an optical one of 0.75 eV. A zero can also be false where the real crystal has a lower symmetry."}, "notes": ["The calculation keeps the crystal's symmetry, so it could miss a gap that needs orbitals or charges to order, or atoms to pair."], "caution": "The crystal's structure or ground state is in some doubt; see the notes after the results.", "structure": {"cell": {"a": 6.142}, "sites": [["Pd", "4a", 0.2422, 0.2422, 0.2422], ["As", "4a", 0.6348, 0.6348, 0.6348], ["Se", "4a", 0.8628, 0.8628, 0.8628]], "relaxed_in": "r²SCAN", "starting_structure": "a measured one from the Crystallography Open Database"}, "values": {"band_gap_eV": 0.0}, "ground_state": {"method": "r²SCAN", "program": "dft", "energy_above_hull_meV_per_atom": 0, "band_gap_eV": 0.0, "magnetic_order": "none"}, "notes_on_the_results": {"notes": ["The remaining notes are on the crystal's structure and ground state.", "Learned potentials relaxed some other structures of this formula and put them higher, and DFT didn't calculate them, so one may still be lower."]}, "run_times": {"this_property": ["HSE06 single point with band energies (12 atoms, 54 k-points, bands at 3 k-points): 54 s on 16 vCPUs (AMD EPYC).", "HSE06 single point (12 atoms, 54 k-points): 31 s on 16 vCPUs (Intel Xeon).", "Together these used 23 vCPU-minutes."]}}